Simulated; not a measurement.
{"formula": "Hf2ZnN", "space_group": "Cmcm", "property": "orbital make-up of the electronic states", "method": {"name": "r²SCAN, with Löwdin's projections of the states", "program": "our DFT code", "known_error": "In our tests on 61 crystals, our DFT code and VASP agreed within 0.05 eV on a centre and 1 point on a share nine times in ten, but another choice of orbitals often changes a share by 10 to 60% of itself, and typically moves a centre by 0.1 eV, or by 0.3 for an early metal's d and 0.7 for a metal's p."}, "notes": ["Our DFT code projects the states on free atoms' orbitals, made orthogonal by Löwdin's method, and our own script averages over energy, so counts and shares are approximate.", "A shell's centre is the mean energy of the middle 80% of its filled states, over all its element's atoms, and its marks are the means around their 10% and 90% points. Its count includes its share of the bonds, so a formally empty shell has one too.", "What a shell has below the lowest energy that is counted, as in the 2s bands of N, O and F, is left out, so its count can be short.", "In our tests against measurement (in arXiv:1505.05245 and arXiv:2007.11150), r²SCAN put the d states of Zn and Cd 1.6 to 3.2 eV too high.", "Energies are from the Fermi level, and states are counted down to −12 eV, or −17 for Zn 3d. A shell may have gaps between its marks, so its centre is a mean and needn't be a level. Weight in a distant band can pull a mark far out, and the centre too.", "Densities of states are of both spins, and are converged to about 5%, except beside narrow peaks and in dips. Those at the Fermi level are averaged over about 0.1 eV, so beside a steep edge they take in its tail.", "The rest of the states lies in shells that aren't named, such as most elements' outer s, or in no orbital, as between the atoms. Most metals' empty p shells aren't projected on, so their neighbours' counts and shares take in part of that weight.", "These states are calculated without spin–orbit coupling, which would split Hf 5d."], "values": {"filled_shells": {"Hf 5d": {"electrons_per_atom": 3.0, "centre_eV": -2.95, "lower_mark_eV": -6.8, "upper_mark_eV": -0.5}, "Zn 3d": {"electrons_per_atom": 9.9, "centre_eV": -7.4, "lower_mark_eV": -7.8, "upper_mark_eV": -7.0}, "N 2p": {"electrons_per_atom": 4.0, "centre_eV": -5.8, "lower_mark_eV": -7.3, "upper_mark_eV": -4.2}}, "states_at_the_fermi_level_per_eV_per_atom": 0.39, "mean_states_per_eV_per_atom_in_ranges_from_the_fermi_level": {"−1.5 to 0 eV": 0.4, "−0.3 to 0 eV": 0.35, "0 to 0.3 eV": 0.35, "0 to 1.5 eV": 0.44}, "shares_at_the_fermi_level_percent": {"Hf 5d": 82, "N 2p": 4, "Zn 3d": 1, "the rest": 13}, "states_at_the_fermi_level_per_eV_per_atom_of_its_element": {"Hf 5d": 0.64, "Zn 3d": 0.02, "N 2p": 0.06}}, "structure": {"cell": {"a": 3.227, "b": 16.951, "c": 4.376}, "sites": [["Hf", "4c", 0, 0.1068, 0.25], ["Hf", "4c", 0, 0.2915, 0.25], ["Zn", "4c", 0, 0.4611, 0.25], ["N", "4c", 0, 0.6984, 0.25]], "relaxed_in": "r²SCAN", "starting_structure": "a calculated one from the Alexandria database"}, "ground_state": {"method": "r²SCAN", "program": "our DFT code", "energy_above_hull_meV_per_atom": 41, "magnetic_order": "none"}, "notes_on_the_results": {"notes": ["Within 1.5 eV of the Fermi level the density of states, per eV and atom and averaged over about 0.1 eV, is highest (0.56) at +1.20 eV. Within 1.5 eV of the Fermi level it is lowest (0.32) at +0.25 eV."]}, "run_times": {"this_property": ["Our DFT code, r²SCAN single point with density of states (8 atoms, 968 k-points, 6,615-point k-mesh for the density of states): 44 s on 16 vCPUs (AMD EPYC)."]}}